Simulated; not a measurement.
{"formula": "InAsS", "space_group": "P2_1/m", "property": "Seebeck coefficient against doping and temperature", "of": {"carriers": "electrons"}, "method": {"name": "Boltzmann equation at a constant relaxation time, on HSE06's bands with spin–orbit coupling, as our own script fitted them to its levels and r²SCAN's", "program": "The DFT code and BoltzTraP2 26.3.1", "known_error": "In our tests on five undoped semimetals at 300 K, it had the wrong sign in two, and missed the measured coefficients by 8 to 79 μV/K, while it gave another, Fe₂VAl, a false gap of about 1 eV. In later tests with the DFT code on ScAs and WSi₂, whose bands overlap by over 1 eV, it had the right signs, and missed their small coefficients by up to 7 μV/K. Our only test on a doped crystal whose bands overlap by over 0.1 eV in r²SCAN was Cu₃SbSe₄, which is really a semiconductor, and there it missed measured coefficients by up to 370 μV/K."}, "notes": ["BoltzTraP2 interpolated the bands from 602 k-points that symmetry leaves distinct, and misses further points near the edges by about 7 meV.", "Each mass is that of one parabolic band with as many electrons and the same conductivity or Seebeck coefficient. Those are of the electrons alone, and count the undoped crystal's own among them.", "The values without an axis are for grains of all orientations side by side. In so low a symmetry the axes are the conductivity's principal ones, which are found anew at each doping and temperature.", "While one sign of carrier conducts, the coefficient depends on how the relaxation time changes with energy, and not on its length. The second set of values has scattering in proportion to the density of states, which in doped crystals missed measurements by more, nearly always falling short, and sometimes had the wrong sign. Among undoped semimetals it had the measured sign in CoSi, NbP, NbAs, TaAs and ScAs, but on r²SCAN's bands not in Fe₂VAl.", "Doping only moves the Fermi level in the static crystal's bands, which is crude at 10²¹ per cm³. Phonon drag and polarons are left out, and whether the crystal can be so doped or so heated isn't calculated."], "caution": "Some of these results are doubtful; see the notes after them.", "values": {"net_doping_per_cm3": [1e+18, 1e+19, 1e+20, 1e+21], "seebeck_coefficient_microvolt_per_K": {"300 K": [10, 1, -57, -46], "600 K": [2, -5, -68, -85], "900 K": [-13, -18, -68, -112]}, "seebeck_coefficient_with_scattering_by_density_of_states_microvolt_per_K": {"300 K": [77, 81, 51, -25], "600 K": [54, 56, 59, -47], "900 K": [51, 52, 51, -52]}, "seebeck_coefficient_by_axis_microvolt_per_K": {"best conducting": {"300 K": [58, 56, -130, -37], "600 K": [71, 69, -191, -72], "900 K": [67, 65, 32, -101]}, "second": {"300 K": [31, 5, 22, -63], "600 K": [11, -29, 33, -107], "900 K": [-43, -78, -214, -129]}, "third": {"300 K": [-188, -157, -2, -57], "600 K": [-203, -161, -2, -99], "900 K": [-177, -142, -11, -125]}}, "conductivity_over_relaxation_time_1e18_per_ohm_m_s": {"300 K": [11, 11, 13, 84], "600 K": [16, 16, 18, 85], "900 K": [23, 23, 24, 85]}, "conductivity_over_relaxation_time_by_axis_1e18_per_ohm_m_s": {"best conducting": {"300 K": [19, 18, 20, 160], "600 K": [26, 25, 22, 150], "900 K": [35, 35, 30, 150]}, "second": {"300 K": [8.9, 8.7, 13, 59], "600 K": [13, 13, 20, 63], "900 K": [19, 19, 26, 69]}, "third": {"300 K": [5.5, 6.4, 6.9, 38], "600 K": [9.3, 9.9, 10, 39], "900 K": [14, 14, 15, 41]}}, "undoped_seebeck_coefficient_microvolt_per_K": {"300 K": 11, "600 K": 3, "900 K": -13}, "undoped_seebeck_coefficient_with_scattering_by_density_of_states_microvolt_per_K": {"300 K": 76, "600 K": 54, "900 K": 51}, "undoped_seebeck_coefficient_by_axis_microvolt_per_K": {"best conducting": {"300 K": 58, "600 K": 71, "900 K": 67}, "second": {"300 K": 32, "600 K": 14, "900 K": -40}, "third": {"300 K": -190, "600 K": -206, "900 K": -180}}, "undoped_conductivity_over_relaxation_time_1e18_per_ohm_m_s": {"300 K": 11, "600 K": 16, "900 K": 23}, "undoped_conductivity_over_relaxation_time_by_axis_1e18_per_ohm_m_s": {"best conducting": {"300 K": 19, "600 K": 26, "900 K": 36}, "second": {"300 K": 8.9, "600 K": 13, "900 K": 19}, "third": {"300 K": 5.4, "600 K": 9.2, "900 K": 14}}, "undoped_carriers_of_each_sign_per_cm3": {"300 K": 2.9e+19, "600 K": 5.5e+19, "900 K": 9.1e+19}, "fermi_level_above_the_conduction_band_bottom_eV": {"300 K": [0.01, 0.02, 0.07, 0.28], "600 K": [-0.01, -0.01, 0.04, 0.27], "900 K": [-0.04, -0.03, 0.02, 0.26]}, "conductivity_mass_in_electron_masses": {"300 K": [0.31, 0.32, 0.33, 0.33], "600 K": [0.33, 0.33, 0.33, 0.33], "900 K": [0.33, 0.33, 0.33, 0.34]}, "seebeck_mass_in_electron_masses": {"300 K": [1.1, 1.1, 1.2, 1.6], "600 K": [1.3, 1.3, 1.3, 1.5], "900 K": [1.4, 1.4, 1.4, 1.5]}, "highest_power_factor_over_relaxation_time_1e10_W_per_m_K2_s": {"300 K": 18, "600 K": 61, "900 K": 110}, "doping_at_that_power_factor_per_cm3": {"300 K": 1e+21, "600 K": 1e+21, "900 K": 1e+21}, "seebeck_coefficient_at_that_power_factor_microvolt_per_K": {"300 K": -47, "600 K": -85, "900 K": -112}, "with_a_coefficient_of_at_least_100_microvolt_per_K": {"highest_power_factor_over_relaxation_time_1e10_W_per_m_K2_s": {"600 K": 57}, "doping_at_that_power_factor_per_cm3": {"600 K": 7e+20}, "seebeck_coefficient_at_that_power_factor_microvolt_per_K": {"600 K": -101}}, "overlap_of_these_bands_eV": 0.1}, "structure": {"cell": {"a": 3.993, "b": 3.859, "c": 8.482, "beta": 94.36}, "sites": [["In", "2e", 0.2771, 0.25, 0.1715], ["As", "2e", 0.2983, 0.25, 0.485], ["S", "2e", 0.2272, 0.25, 0.8705]], "relaxed_in": "r²SCAN+rVV10", "starting_structure": "a calculated one from the Alexandria database"}, "ground_state": {"method": "r²SCAN+rVV10", "program": "dft", "energy_above_hull_meV_per_atom": 47, "magnetic_order": "none"}, "notes_on_the_results": {"notes": ["The bands are r²SCAN's, corrected by a fit to HSE06's own levels at 74 k-points. Near the edges the fit misses a point that is left out of it by about 16 meV, on average.", "The bands have an overlap of 0.10 eV, against an overlap of 0.19 eV in r²SCAN with spin–orbit coupling. A narrow gap or an overlap can change much with the method, and these results with it.", "Within 0.3 eV of their bottom, the conduction bands have minima at a point near k = (0.4, 0.41, −0.04) (4 valleys), at a point near k = (0.01, 0, 0.23) (2 valleys, 0.09 eV higher) and at a point near k = (0.51, 0.04, −0.44) (2 valleys, 0.22 eV higher). Here k is in the reciprocal axes of the conventional cell. Valleys with a barrier of under 15 meV between them count as one.", "If the real crystal has a gap, even HSE06 may leave it too narrow or closed, since the structure was relaxed without one, which can move the bonds that set it.", "The undoped crystal's own electrons and holes change the coefficient by 10 μV/K or more up to 10²⁰ per cm³ at 300 K, up to 10²⁰ at 600 K and up to 10²⁰ at 900 K, and the second set's often at heavier doping and lower temperature too. Those values, of which some even have their sign reversed, hang on the overlap, and on giving electrons and holes the same relaxation time.", "The undoped values hang on the overlap, and the coefficient above all on the assumption that electrons and holes have the same relaxation time. At 900 K the two sets disagree even in its sign, so the bands alone don't settle it.", "The highest power factor is sought among the dopings of 10¹⁷ to 10²¹ per cm³ that give the coefficient the carriers' own sign, and leave the Fermi level within 0.5 eV of the overlap. At 600 and 900 K it is still rising at one of those limits. At 300 and 600 K its coefficient is under 100 μV/K in size, so the carriers' own conduction of heat would leave a poor thermoelectric.", "The remaining notes are on the crystal's structure and ground state.", "The crystal's strongest bonds, judged by their lengths, formed layers before its relaxation, and now form a three-dimensional network.", "Started from a learned potential's guess instead, DFT relaxes the crystal into another form, with space group P2_1/m and 23.85 Å³ per atom, which is 15 meV per atom lower, and which the energy above the hull doesn't count."]}, "run_times": {"this_property": ["r²SCAN single point (6 atoms, 64 k-points): 13 s on 4 vCPUs (AMD EPYC 7R43).", "r²SCAN single point, 2 runs (6 atoms): 11 s (294 k-points) and 16 s (700 k-points) on 4 vCPUs (AMD EPYC).", "r²SCAN single point with band energies, 2 runs (6 atoms, 360 k-points): 9 s (bands at 470 k-points) and 16 s (bands at 1,588 k-points) on 16 vCPUs (AMD EPYC).", "r²SCAN single point with band energies, 2 runs (6 atoms, 360 k-points): 13 s (bands at 45 k-points) and 15 s (bands at 38 k-points) on 4 vCPUs (AMD EPYC).", "r²SCAN+SOC single point with band energies, 8 runs (6 atoms, 432 k-points): from 13 s (bands at 18 k-points) to 26 s (bands at 131 k-points) on 16 vCPUs (AMD EPYC), summing to 2.7 min.", "Gaussian-process model of a hybrid's correction to the bands, 4 runs: 1 to 2 s each on 4 vCPUs (AMD EPYC), summing to 7 s.", "HSE06+SOC single point with band energies, 3 runs (6 atoms, 50 k-points, light settings): from 44 s (bands at 22 k-points) to 56 s (bands at 17 k-points) on 16 vCPUs (AMD EPYC), summing to 2.5 min.", "BoltzTraP2, band interpolation and Boltzmann transport (6 atoms, 3 bands, 602 irreducible k-points): 8 s on 4 vCPUs (AMD EPYC).", "BoltzTraP2, band interpolation and search for valleys (6 atoms, 3 bands, 602 irreducible k-points): 7 s on 4 vCPUs (AMD EPYC).", "Together these used 96 vCPU-minutes."]}}